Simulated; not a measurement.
{"formula": "Mg2Pd8Ag", "space_group": "C2/m", "property": "plasma frequency and Fermi velocity", "method": {"name": "r²SCAN", "program": "The DFT code and BoltzTraP2 26.3.1", "known_error": "In our tests on 28 metals, its plasma frequencies missed the measured ones by 13% in the median and were mostly too high, most of all in the magnets Fe and FeSn, at 1.7 and 2.6 times the measured."}, "notes": ["BoltzTraP2 interpolated the bands from 7352 irreducible k-points. The sums over the Fermi surface are at 300 K, without spin–orbit coupling. The plasma frequency is Drude's, unscreened. All electrons are taken to have one mean free path λ, which isn't calculated. Correlations that make electrons heavier are left out."], "structure": {"cell": {"a": 14.039, "b": 3.987, "c": 6.302, "beta": 106.99}, "sites": [["Mg", "4i", 0.2757, 0, 0.3483], ["Pd", "4i", 0.0952, 0, 0.4585], ["Pd", "4i", 0.1807, 0, 0.9096], ["Pd", "4i", 0.3581, 0, 0.8065], ["Pd", "4i", 0.4551, 0, 0.2754], ["Ag", "2a", 0, 0, 0]], "relaxed_in": "r²SCAN", "starting_structure": "a calculated one from the Alexandria database"}, "values": {"plasma_frequency_eV": 3.8, "rms_fermi_velocity_1e5_m_per_s": 3.61, "resistivity_times_mean_free_path_1e-16_ohm_m2": 15.2, "lowest_plasma_frequency_eV": 3.58, "highest_plasma_frequency_eV": 3.92, "resistivity_times_mean_free_path_along_best_axis_1e-16_ohm_m2": 13.7, "resistivity_times_mean_free_path_along_worst_axis_1e-16_ohm_m2": 17.3}, "ground_state": {"method": "r²SCAN", "program": "dft", "energy_above_hull_meV_per_atom": 27, "magnetic_order": "none"}, "notes_on_the_results": {"notes": ["The plasma frequency is 3.92 eV at 30° from [101], 3.89 along b and 3.58 at 13° from [10−1], with a root mean square of 3.80. On their own k-mesh, these sums have 0.65 states per eV and atom at the Fermi level.", "The resistivity times λ is 13.7 × 10⁻¹⁶ Ω m² along b, 15.1 at 20° from the normal to the ab plane and 17.3 at 20° from a, with a harmonic mean of 15.2."]}, "run_times": {"this_property": ["r²SCAN single point with band energies, 19 runs (11 atoms, 300 k-points): from 14 s (bands at 128 k-points) to 38 s (bands at 914 k-points) on 16 vCPUs (AMD EPYC), summing to 8.6 min.", "BoltzTraP2, band interpolation and Boltzmann transport, 4 runs (11 atoms, 7 bands): from 8 s (128 irreducible k-points) to 38 s (2,740 irreducible k-points) on 4 vCPUs (Intel Xeon), summing to 67 s.", "BoltzTraP2, band interpolation and Boltzmann transport (11 atoms, 7 bands, 7,352 irreducible k-points): 2.5 min on 32 vCPUs (AMD EPYC).", "Together these used 3.7 vCPU-hours."]}}